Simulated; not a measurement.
{"formula": "Cs2CaFeI6", "space_group": "C2/m", "property": "band gap", "method": {"name": "HSE06, without phonons or spin–orbit coupling, but for the values that name the coupling", "program": "dft", "known_error": "In our tests on 44 magnetic insulators of 3d metals, HSE06 missed the measured gap, mostly an edge of absorption, by 0.7 eV on average, and was usually too wide."}, "notes": ["Whether the gap is direct is judged in the zone of the magnetic cell, which is twice as large as the crystal's primitive cell and folds its bands.", "Excitations within a partly filled d shell can absorb light far below this gap.", "That is with the moments along c, and is only an estimate, since a magnet's band edges may be other states in the two methods.", "The remaining notes are on the crystal's structure and ground state.", "r²SCAN+U+rVV10 can choose the wrong magnetic order, or give one to a crystal that really has none.", "With a U, an order of the d orbitals can distort a crystal far more than it really does."], "caution": "The crystal's structure or ground state is in some doubt; see the notes after the results.", "structure": {"cell": {"a": 14.274, "b": 8.218, "c": 7.059, "beta": 92.01}, "sites": [["Cs", "4i", 0.3315, 0, 0.2508], ["Ca", "2a", 0, 0, 0], ["Fe", "2c", 0, 0, 0.5], ["I", "4i", 0.169, 0, 0.7457], ["I", "8j", 0.0836, 0.2511, 0.278]], "relaxed_in": "r²SCAN+U+rVV10 (U = 2.5 eV on Fe)", "starting_structure": "a calculated one from the Alexandria database"}, "values": {"band_gap_eV": 3.28, "gap_type": "indirect, but nearly direct", "least_direct_gap_eV": 3.31, "band_gap_with_spin_orbit_eV": 3.12, "sizes_of_the_largest_moments_within_atomic_spheres_μB": {"Fe": 3.67}}, "ground_state": {"method": "r²SCAN+U+rVV10", "program": "dft", "energy_above_hull_meV_per_atom": 11, "band_gap_eV": 2.53, "band_gap_with_spin_orbit_eV": 2.37, "magnetic_order": "antiferromagnetic"}, "notes_on_the_results": {"notes": ["The gap with spin–orbit coupling is HSE06's, less the 0.16 eV that the coupling takes from the gap in r²SCAN+U+rVV10 on this structure.", "The remaining notes are on the crystal's structure and ground state.", "The crystal's relaxation began in space group P-3m1 with 10 atoms in the primitive cell, and didn't keep that symmetry.", "The ground state's band edges weren't searched for again with spin–orbit coupling, so its gap with that may be too wide."]}, "run_times": {"this_property": ["HSE06 single point with band energies (20 atoms, 12 k-points, bands at 8 k-points, spin-polarised): 78 s on 32 vCPUs (AMD EPYC)."]}}